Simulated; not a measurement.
{"formula": "RhPd2Pt2", "space_group": "R-3m", "property": "optical response and colour of a metal", "method": {"name": "r²SCAN", "program": "dft", "known_error": "In our tests on 21 metals, its reflectance near 633 nm missed the measured one by 4 percentage points in the median, but by 19 to 28 in copper, TiN and AuAl₂, and in an earlier test by 38 in VN."}, "notes": ["The spectrum is that of independent particles, without local fields or spin–orbit coupling. The free electrons' damping isn't calculated, but taken as 0.1 eV. The transitions between bands are smeared by 0.1 eV, and their lifetimes, which would smooth peaks and dips, are left out.", "A reflectance is a flat surface's at normal incidence, and the colour is that of its mirror reflection in daylight. They and ε are means over polarisations. The film is free-standing and has that mean ε, and the sunlight is AM1.5G. The sphere is far smaller than the wavelength, and a value for a range is a mean over photon energy.", "These are the figures of the magnetic order that is given, and can change much with that order. The plasma energy and colour can be far off if the moments are false.", "The lowest plasmon is taken as the first energy at which ε₁ rises through zero with an ε₂ under 2, or under 5 if that zero is sharp.", "The remaining notes are on the crystal's structure and ground state.", "The magnetic orders were compared without spin–orbit coupling, which is strong on Rh, and can change which is lowest.", "r²SCAN can give a metal moments that are too large, or that the real one lacks, and can choose the wrong order."], "values": {"unscreened_plasma_energy_of_free_electrons_eV": 6.41, "least_unscreened_plasma_energy_over_polarisations_eV": 4.73, "polarisation_of_plasmon_and_onset": "across c", "lowest_plasmon_eV": null, "interband_onset_eV": null, "reflectance_percent": {"450 nm": 71, "550 nm": 71, "633 nm": 75, "650 nm": 76}, "permittivity_at_633_nm": {"ε1": -21, "ε2": 23}, "interband_ε2": {"0.5 eV": 155, "0.75 eV": 99, "1 eV": 61, "1.25 eV": 42, "1.5 eV": 34, "2 eV": 21, "3 eV": 12, "5 eV": 4.8}, "plasmonic_quality_−ε1/ε2_at_633_nm": 0.91, "colour_CIELAB": {"L*": 88, "a*": 1, "b*": 1, "C*": 2}, "sunlight_absorbed_by_an_opaque_piece_percent": 23, "daylight_through_a_10_nm_film_percent": 17, "width_of_hyperbolic_range_eV": 0.0, "absorption_of_a_small_sphere_in_water_um2_per_um3": {"400 to 700 nm": 11, "700 to 1350 nm": 2.2}, "mean_interband_ε2_from_800_to_2500_nm": 71}, "structure": {"cell": {"a": 2.754, "c": 34.138}, "sites": [["Rh", "3a", 0, 0, 0], ["Pd", "6c", 0, 0, 0.1334], ["Pt", "6c", 0, 0, 0.3987]], "relaxed_in": "r²SCAN", "starting_structure": "a calculated one from the Alexandria database"}, "ground_state": {"method": "r²SCAN", "program": "dft", "energy_above_hull_meV_per_atom": 29, "magnetic_order": "ferromagnetic"}, "notes_on_the_results": {"notes": ["The free electrons' plasma energy is 6.41 eV (7.1 across c and 4.7 along c). The plasmon is given for light polarised across c, where the crystal conducts best. That polarisation's ε₁ first rises through zero at 7.80 eV, but with an ε₂ of 2.8 that is too damped to count as a plasmon. With such a loss a zero counts only if its width is under a fifth of its energy, and this one's width is more than that energy. That polarisation has no plasmon up to 24 eV.", "For light polarised across c, the ε₂ of the transitions between bands is already over 1 at 0.3 eV, the lowest energy that is looked at, so no onset is given.", "The absorption of a small sphere of it in water has no strong, clear peak between 0.5 and 5 eV, but rises to 111 μm² per μm³ by 5 eV. The sphere's plasmon needs ε₁ near −3.5 and a small ε₂.", "From 7.38 eV to 7.79 eV, ε₁ is negative for one polarisation and positive for another. But to count as hyperbolic it has to be larger in size than ε₂ in both, and no such range is 0.05 eV wide. Within that stretch it comes nearest at 7.45 eV, where ε is −0.19 + 2.8i across c and 0.15 + 2.4i along c."]}, "run_times": {"this_property": ["r²SCAN single point with independent-particle optics (5 atoms, 1,568 k-points, 99 bands, k·p interpolation between the k-points, spin-polarised): 3.3 min on 4 vCPUs (AMD EPYC)."]}}